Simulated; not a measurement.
{"formula": "Fe", "space_group": "Cmcm", "property": "magnetocrystalline anisotropy and orbital moments", "method": {"name": "r²SCAN with spin–orbit coupling, in the projected form, by second variation, summed by tetrahedra", "program": "dft", "known_error": "On 20 ferromagnetic metals in our tests, given their measured structures and orders, it had the measured easy direction for 16 and the anisotropy constant within a factor of two for 10, but another order can reverse its sign. r²SCAN has no unique form for spins that can tilt. On 60 random magnets with small cells, in the DFT code but with smearing, older PAW data and coarser k-meshes, the spin–orbit part in its multicollinear form, which we trust less, differed from the projected form's by a median of 21%, and had the other sign for 6. In the projected form, second variation came within 10% of self-consistent runs for 56 of the 58 of those that had both."}, "notes": ["The anisotropy field is 2K/M, the magnetic hardness is √(K/μ₀M²), and the bound on the energy product is for a coercivity as large as that field.", "The anisotropy is for 0 K, and includes the dipolar energy. We haven't tested the orbital moments against measurements.", "The remaining notes are on the crystal's structure and ground state.", "r²SCAN can give a metal moments that are too large, or that the real one lacks, and can choose the wrong order."], "caution": "The crystal's structure or ground state is in some doubt; see the notes after the results.", "structure": {"cell": {"a": 2.414, "b": 4.714, "c": 4.271}, "sites": [["Fe", "4c", 0, 0.1359, 0.25]], "relaxed_in": "r²SCAN", "starting_structure": "a calculated one from the Materials Project"}, "values": {"anisotropy_constant_MJ_per_m3": 0.43, "anisotropy_energy_meV_per_magnetic_atom": 0.032, "easy_axis": "b", "hard_axis": "c", "direction_is_clear_of_the_k_point_error": true, "anisotropy_field_T": 0.4, "magnetic_hardness_parameter": 0.27, "bound_on_the_energy_product_kJ_per_m3": 727, "spin_magnetisation_T": 2.69, "orbital_moments_μB": {"spins along b": {"Fe": 0.047}, "spins along a": {"Fe": 0.051}}}, "measured": ["Measured on Fe (Im-3m): magnetic anisotropy constant 0.0481 MJ/m³ (273 K, torque).", "Measured on Fe (bcc, Im-3m): magnetic anisotropy constant 0.048 MJ/m³ (300 K).", "Measured on Fe (α, Im-3m): magnetic anisotropy constant 0.047 MJ/m³ (298 K).", "Measured on Fe (phase not stated): saturation magnetisation 2.18 T (77 K).", "Measured on Fe (α, Im-3m): saturation magnetisation 2.16 T.", "Measured on Fe (α, Im-3m): saturation magnetisation 2.145 T (293 K)."], "ground_state": {"method": "r²SCAN", "program": "dft", "energy_above_hull_meV_per_atom": 115, "magnetic_order": "ferromagnetic"}, "notes_on_the_results": {"notes": ["Spin–orbit coupling is added to the collinear state by second variation. In r²SCAN the spin moments within atomic spheres are Fe 2.91 μB.", "The easiest direction is b. Spins along a cost 0.0324 meV per magnetic atom more, and along c, the hardest, 0.0469. The barrier between the first two is K = 0.43 MJ/m³, to within about 0.04 from the k-points and how they are summed.", "In meV per magnetic atom, the energy along a less that along b is made of +0.0341 from spin–orbit coupling in second variation with smearing, +0.0061 from removing the smearing and −0.0078 from the dipolar fields between the atoms (without a sample's shape). Half the change in each element's spin–orbit energy is Fe +0.0307. That would add up to the first part if second order were exact.", "Orbital moments are means over a site's atoms, projected on orthogonalised (Löwdin) atomic orbitals, in second variation, and positive where parallel to the atom's spin.", "The dipolar part is summed over the spin density of the run without spin–orbit coupling. It leaves out each atom's field on itself, taking an atom to be all the points that lie nearest to it. With touching spheres as the atoms, it would be −0.009 meV per magnetic atom, in place of −0.008.", "In its projected form, r²SCAN sees the spin density only along the direction that is being tested, so a tilt of the spins away from that direction has no exchange field.", "The finest k-mesh has 16,200 points. The directions' energies are summed on it by tetrahedra, which have no smearing but converge more slowly with the k-mesh. The density, the spin and orbital moments and the elements' shares have a Gaussian smearing of 0.1 eV. The PAW data and the cutoff, of 561 eV, are the defaults of the DFT code.", "The remaining notes are on the crystal's structure and ground state.", "Another structure of this formula, a measured one (COD 9006587) in space group Im-3m, lies 115 meV per atom below the crystal."]}, "run_times": {"this_property": ["r²SCAN single point (2 atoms, 2,025 k-points, spin-polarised): 15 s on 4 vCPUs (Intel Xeon).", "NumPy and SciPy, dipolar sum over the spin density: 1 s on 4 vCPUs (Intel Xeon).", "r²SCAN single point with force-theorem magnetic anisotropy, continued from the converged state (2 atoms, 2,025 k-points, 16,200-point k-mesh for the non-self-consistent bands, spin-polarised): 1.7 min on 4 vCPUs (Intel Xeon).", "Together these used 7.8 vCPU-minutes."]}}